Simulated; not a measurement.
{"formula": "Pd6AlSb", "space_group": "P4/mmm", "property": "relaxed structure and formation energy", "method": {"name": "r²SCAN", "program": "dft", "known_error": "On alloys and other crystals with few anions or none in our tests, it missed measured formation enthalpies by 0.05 eV per atom and volumes by 1.5% on average. Its competing phases and elements may have used any of our builds. Put on one zero, their energies agreed within 0.13 meV per atom in nine of ten, but about one magnetic run in fifty ended in another state."}, "notes": ["A learned potential took the relaxation's first steps, and DFT finished it. No distortion of lower symmetry was looked for, except any that an order of spins or orbitals brings, so the crystal may be unstable against one.", "The values with spin–orbit coupling rest on a further run, with no atom moved. All the others leave it out.", "The hull is built from a list of measured and predicted phases of these elements, in the same method. Most of those were relaxed by a learned potential and then loosely by DFT, which in a few left the potential's cell as it was.", "In our tests the cohesive energies of 22 transition metals missed by 0.4 eV per atom on average, and a compound carries its elements' errors in proportion.", "The states at the Fermi level are averaged over about 0.1 eV.", "A label such as Pd1 counts that element's sites, in the structure's order.", "The formation energy is relative to fcc Pd (ferromagnetic in r²SCAN, unlike the real metal; the moments lower that metal by about 10 meV per Pd atom), fcc Al and rhombohedral Sb.", "Our list of phases has no other structure of this formula, so none was compared."], "values": {"formation_energy_eV_per_atom": -0.515, "energy_above_hull_meV_per_atom": 24, "cohesive_energy_eV_per_atom": 4.36, "band_gap_eV": 0.0, "states_at_fermi_level_per_eV_per_atom": 0.22, "unenhanced_sommerfeld_coefficient_mJ_per_K2_per_mol_of_atoms": 0.52, "density_g_per_cm3": 10.65, "volume_Å3_per_atom": 15.34, "magnetic_order": "none", "formation_energy_with_spin_orbit_eV_per_atom": -0.51, "band_gap_with_spin_orbit_eV": 0.0, "states_at_fermi_level_with_spin_orbit_per_eV_per_atom": 0.2, "dimensions_of_bonding": 3, "is_polar": false, "nearest_neighbours_Å": {"Pd–Al": 2.74, "Pd–Pd": 2.74, "Pd–Sb": 2.79}, "neighbours": {"Pd1": "8 Pd at 2.74 Å and 4 Al at 2.79 Å [cuboctahedron]", "Pd2": "4 Sb at 2.79 Å and 8 Pd at 2.84 Å [cuboctahedron]", "Pd3": "8 Pd (2 at 2.74, 4 at 2.79 and 2 at 2.84 Å), 2 Al at 2.74 Å and 2 Sb at 2.84 Å [cuboctahedron]", "Al": "12 Pd (8 at 2.74 and 4 at 2.79 Å) [cuboctahedron]", "Sb": "12 Pd (4 at 2.79 and 8 at 2.84 Å) [cuboctahedron]"}, "shortest_distances_of_other_pairs_Å": {"Al–Sb": 3.94, "Al–Al": 3.95, "Sb–Sb": 3.95}, "lowest_mixture_of_other_formulas": [{"formula": "Pd13Al5", "space_group": "C2/m", "share_of_atoms": 0.45, "formation_energy_eV_per_atom": -0.714, "structure_is_by_analogy": true}, {"formula": "Pd20Sb7", "space_group": "R-3", "share_of_atoms": 0.36, "formation_energy_eV_per_atom": -0.439, "structure_is_from": "the Materials Project"}, {"formula": "Pd5Sb", "space_group": "C2/m", "share_of_atoms": 0.19, "formation_energy_eV_per_atom": -0.315, "structure_is_by_analogy": true}], "energy_above_that_mixture_meV_per_atom": 24}, "structure": {"cell": {"a": 3.948, "c": 7.876}, "sites": [["Pd", "1a", 0, 0, 0], ["Pd", "1b", 0, 0, 0.5], ["Pd", "4i", 0, 0.5, 0.2404], ["Al", "1c", 0.5, 0.5, 0], ["Sb", "1d", 0.5, 0.5, 0.5]], "relaxed_in": "r²SCAN", "before_relaxation": {"source": "a calculated one from the Alexandria database", "space_group": "P4/mmm", "cell": {"a": 3.979, "c": 7.966}, "sites": [["Pd", "1a", 0, 0, 0], ["Pd", "1b", 0, 0, 0.5], ["Pd", "4i", 0, 0.5, 0.2408], ["Al", "1c", 0.5, 0.5, 0], ["Sb", "1d", 0.5, 0.5, 0.5]]}}, "notes_on_the_results": {"notes": ["The relaxed crystal is itself among the listed phases, one from Alexandria.", "No lower state came from starting with parallel spins.", "Its electrons could fill whole bands, but these overlap the next by at least 0.77 eV."]}, "run_times": {"relaxation_and_ground_state": ["The learned potential PET-MAD, first guess at the structure, which DFT may not use (8 atoms): 17 s on 4 vCPUs (AMD EPYC).", "r²SCAN single point, 5 runs (8 atoms): from 10 s (294 k-points, light settings) to 21 s (810 k-points) on 4 vCPUs, summing to 69 s.", "r²SCAN relaxation (8 atoms, 294 k-points, 5 steps): 17 s on 4 vCPUs (Intel Xeon).", "r²SCAN single point with band energies (8 atoms, 384 k-points, bands at 186 k-points): 15 s on 4 vCPUs (AMD EPYC).", "r²SCAN single point with density of states (8 atoms, 144 k-points, 1,152-point k-mesh for the density of states): 21 s on 4 vCPUs (Intel Xeon).", "r²SCAN+SOC single point with density of states (8 atoms, 144 k-points, 1,152-point k-mesh for the density of states): 16 s on 16 vCPUs (AMD EPYC).", "Together these used 14 vCPU-minutes."]}}